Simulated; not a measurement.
{"series": "A free film of tetragonal (P4₂/nmc) ZrO2 with (101) faces, 8 layers of cations thick, at its crystal's own lattice, with both faces ended alike", "what_changes": "the ending", "about": "These values are gathered from the members' own records, and the series may have further members that aren't given here. A pair of members is compared in the methods that have both. The methods disagree on it if two put it in opposite orders, each by more than any stated margin, and it's otherwise too close to tell if one is within that margin. Signs are counted likewise. A percentage is null where the mean size is within the margin. Agreement between methods doesn't show that they're right.", "quantities": [{"quantity": "the film's gap, in eV", "methods_and_checks": [{"for": ["bare"], "about": "Single points, in VASP unless another code is named, on r²SCAN+rVV10 structures that the learned potential PET-MAD searched, at 0 K with static nuclei. One-shot HSE06 is HSE06's energy and levels on r²SCAN+rVV10's orbitals, without self-consistency. The crystals' ionisation energies in HSE06, one-shot or self-consistent, against 9 from photoemission on oxides and GaN: 7% off on average (our mark is 10%), and 3 are too large in size; the changes between them are 71% off (mark 50%), and 24 of 27 go the right way. This missed our marks. A search with twice the effort, from another seed, found a lower form, by over 0.02 J/m², in 0 of 40 bare films that keep their phase. The largest gain was 0.00 J/m², or 0% of their mean surface energy. The records give the forms so found, but a film with no such start may have missed as much. One-shot gaps are wider than self-consistent ones by 10% in TiO2, 32% in CeO2, and within 5% of them in our other compounds that had both."}, {"for": ["4 × (H2O taken up) on each face"], "about": "Single points, in VASP unless another code is named, on r²SCAN+rVV10 structures that the learned potential PET-MAD searched, at 0 K with static nuclei. One-shot HSE06 is HSE06's energy and levels on r²SCAN+rVV10's orbitals, without self-consistency. The crystals' ionisation energies in HSE06, one-shot or self-consistent, against 9 from photoemission on oxides and GaN: 7% off on average (our mark is 10%), and 3 are too large in size; the changes between them are 71% off (mark 50%), and 24 of 27 go the right way. This missed our marks. A search with twice the effort, from another seed, found a lower form, by over 0.02 J/m², in 3 of 34 films with an ending or moved ions that keep their phase. The largest gain was 0.09 J/m², or 8% of their mean surface energy. The records give the forms so found, but a film with no such start may have missed as much. With hydrogen on the faces, the levels depend on which of several nearly tied arrangements is lowest. In 33 of our first 94 watered films with several forms, those within 0.1 eV of each other differed by over 0.5 eV in the vacuum's step, and by up to 1.9 eV, or 30% of an ionisation energy. One-shot gaps are wider than self-consistent ones by 10% in TiO2, 32% in CeO2, and within 5% of them in our other compounds that had both."}, {"for": ["4 × (O replaced by 2 F) on each face"], "about": "Single points, in VASP unless another code is named, on r²SCAN+rVV10 structures that the learned potential PET-MAD searched, at 0 K with static nuclei. One-shot HSE06 is HSE06's energy and levels on r²SCAN+rVV10's orbitals, without self-consistency. The crystals' ionisation energies in HSE06, one-shot or self-consistent, against 9 from photoemission on oxides and GaN: 7% off on average (our mark is 10%), and 3 are too large in size; the changes between them are 71% off (mark 50%), and 24 of 27 go the right way. This missed our marks. A search with twice the effort, from another seed, found a lower form, by over 0.02 J/m², in 3 of 34 films with an ending or moved ions that keep their phase. The largest gain was 0.09 J/m², or 8% of their mean surface energy. The records give the forms so found, but a film with no such start may have missed as much. One-shot gaps are wider than self-consistent ones by 10% in TiO2, 32% in CeO2, and within 5% of them in our other compounds that had both."}], "members": [{"member": "bare", "r²SCAN+rVV10": 4.2, "one-shot HSE06": 5.43}, {"member": "4 × (H2O taken up) on each face", "r²SCAN+rVV10": 4.67, "one-shot HSE06": 5.68}, {"member": "4 × (O replaced by 2 F) on each face", "note": "It was cut through a plane of cations, which left at least one face grooved or stepped, with its outer plane only partly filled. Its layers here are equal groups of cations in order of their heights as cut, and one may span two planes. It lies on another cut of the crystal than the one that breaks the fewest bonds, on which it ended higher or left its phase. Like films may lie on either cut, and a difference between them can be mainly due to that. The bare film that its change counts from lies on another cut of the crystal, so that change includes rearranging the film from one cut to the other.", "r²SCAN+rVV10": 4.68, "one-shot HSE06": 5.9}], "agreement": {"margin": 0.05, "one-shot HSE06 against r²SCAN+rVV10": {"on_each_member's_sign": {"agree": 3, "disagree": 0}, "on_each_pair's_order": {"agree": 2, "disagree": 0, "too_close_to_tell": 1}, "mean_difference": 1.15, "mean_absolute_difference_as_percent_of_the_mean_size": 25.5, "mean_absolute_difference_in_changes_between_members_as_percent_of_their_mean_size": 45.8}}}, {"quantity": "the crystal's ionisation energy through the film's faces, as their mean, in eV", "methods_and_checks": [{"for": ["bare"], "about": "Single points, in VASP unless another code is named, on r²SCAN+rVV10 structures that the learned potential PET-MAD searched, at 0 K with static nuclei. One-shot HSE06 is HSE06's energy and levels on r²SCAN+rVV10's orbitals, without self-consistency. The crystals' ionisation energies in HSE06, one-shot or self-consistent, against 9 from photoemission on oxides and GaN: 7% off on average (our mark is 10%), and 3 are too large in size; the changes between them are 71% off (mark 50%), and 24 of 27 go the right way. This missed our marks. A search with twice the effort, from another seed, found a lower form, by over 0.02 J/m², in 0 of 40 bare films that keep their phase. The largest gain was 0.00 J/m², or 0% of their mean surface energy. The records give the forms so found, but a film with no such start may have missed as much. One-shot gaps are wider than self-consistent ones by 10% in TiO2, 32% in CeO2, and within 5% of them in our other compounds that had both."}, {"for": ["4 × (H2O taken up) on each face"], "about": "Single points, in VASP unless another code is named, on r²SCAN+rVV10 structures that the learned potential PET-MAD searched, at 0 K with static nuclei. One-shot HSE06 is HSE06's energy and levels on r²SCAN+rVV10's orbitals, without self-consistency. The crystals' ionisation energies in HSE06, one-shot or self-consistent, against 9 from photoemission on oxides and GaN: 7% off on average (our mark is 10%), and 3 are too large in size; the changes between them are 71% off (mark 50%), and 24 of 27 go the right way. This missed our marks. A search with twice the effort, from another seed, found a lower form, by over 0.02 J/m², in 3 of 34 films with an ending or moved ions that keep their phase. The largest gain was 0.09 J/m², or 8% of their mean surface energy. The records give the forms so found, but a film with no such start may have missed as much. With hydrogen on the faces, the levels depend on which of several nearly tied arrangements is lowest. In 33 of our first 94 watered films with several forms, those within 0.1 eV of each other differed by over 0.5 eV in the vacuum's step, and by up to 1.9 eV, or 30% of an ionisation energy. One-shot gaps are wider than self-consistent ones by 10% in TiO2, 32% in CeO2, and within 5% of them in our other compounds that had both."}, {"for": ["4 × (O replaced by 2 F) on each face"], "about": "Single points, in VASP unless another code is named, on r²SCAN+rVV10 structures that the learned potential PET-MAD searched, at 0 K with static nuclei. One-shot HSE06 is HSE06's energy and levels on r²SCAN+rVV10's orbitals, without self-consistency. The crystals' ionisation energies in HSE06, one-shot or self-consistent, against 9 from photoemission on oxides and GaN: 7% off on average (our mark is 10%), and 3 are too large in size; the changes between them are 71% off (mark 50%), and 24 of 27 go the right way. This missed our marks. A search with twice the effort, from another seed, found a lower form, by over 0.02 J/m², in 3 of 34 films with an ending or moved ions that keep their phase. The largest gain was 0.09 J/m², or 8% of their mean surface energy. The records give the forms so found, but a film with no such start may have missed as much. One-shot gaps are wider than self-consistent ones by 10% in TiO2, 32% in CeO2, and within 5% of them in our other compounds that had both."}], "members": [{"member": "bare", "r²SCAN+rVV10": 7.56, "one-shot HSE06": 8.27}, {"member": "4 × (H2O taken up) on each face", "r²SCAN+rVV10": 5.88, "one-shot HSE06": 6.6}, {"member": "4 × (O replaced by 2 F) on each face", "note": "It was cut through a plane of cations, which left at least one face grooved or stepped, with its outer plane only partly filled. Its layers here are equal groups of cations in order of their heights as cut, and one may span two planes. It lies on another cut of the crystal than the one that breaks the fewest bonds, on which it ended higher or left its phase. Like films may lie on either cut, and a difference between them can be mainly due to that. The bare film that its change counts from lies on another cut of the crystal, so that change includes rearranging the film from one cut to the other.", "r²SCAN+rVV10": 8.95, "one-shot HSE06": 9.67}], "agreement": {"margin": 0.05, "one-shot HSE06 against r²SCAN+rVV10": {"on_each_member's_sign": {"agree": 3, "disagree": 0}, "on_each_pair's_order": {"agree": 3, "disagree": 0}, "mean_difference": 0.717, "mean_absolute_difference_as_percent_of_the_mean_size": 9.6, "mean_absolute_difference_in_changes_between_members_as_percent_of_their_mean_size": 0.3}}}, {"quantity": "the mean surface stress, in N/m", "methods_and_checks": [{"for": ["bare"], "about": "Single points, in VASP unless another code is named, on r²SCAN+rVV10 structures that the learned potential PET-MAD searched, at 0 K with static nuclei. One-shot HSE06 is HSE06's energy and levels on r²SCAN+rVV10's orbitals, without self-consistency. It hasn't been checked against measurements. A search with twice the effort, from another seed, found a lower form, by over 0.02 J/m², in 0 of 40 bare films that keep their phase. The largest gain was 0.00 J/m², or 0% of their mean surface energy. The records give the forms so found, but a film with no such start may have missed as much."}, {"for": ["4 × (H2O taken up) on each face", "4 × (O replaced by 2 F) on each face"], "about": "Single points, in VASP unless another code is named, on r²SCAN+rVV10 structures that the learned potential PET-MAD searched, at 0 K with static nuclei. One-shot HSE06 is HSE06's energy and levels on r²SCAN+rVV10's orbitals, without self-consistency. It hasn't been checked against measurements. A search with twice the effort, from another seed, found a lower form, by over 0.02 J/m², in 3 of 34 films with an ending or moved ions that keep their phase. The largest gain was 0.09 J/m², or 8% of their mean surface energy. The records give the forms so found, but a film with no such start may have missed as much."}], "members": [{"member": "bare", "r²SCAN+rVV10": 4.95}, {"member": "4 × (H2O taken up) on each face", "r²SCAN+rVV10": -0.01}, {"member": "4 × (O replaced by 2 F) on each face", "note": "It was cut through a plane of cations, which left at least one face grooved or stepped, with its outer plane only partly filled. Its layers here are equal groups of cations in order of their heights as cut, and one may span two planes. It lies on another cut of the crystal than the one that breaks the fewest bonds, on which it ended higher or left its phase. Like films may lie on either cut, and a difference between them can be mainly due to that. The bare film that its change counts from lies on another cut of the crystal, so that change includes rearranging the film from one cut to the other.", "r²SCAN+rVV10": -0.94}]}]}